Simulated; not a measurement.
{"formula": "KSc(SO4)2", "space_group": "P-3m1", "property": "spin–orbit splittings at the band edges", "method": {"name": "r²SCAN with spin–orbit coupling", "program": "dft", "known_error": "In our tests on 11 semiconductors with no atom heavier than tellurium, r²SCAN's split-off energies were typically 5% under the measured ones (in Carrier and Wei, arXiv:cond-mat/0403409), while its gaps are usually too narrow, and its spin splittings have had only one test against measurement (Sakano et al., arXiv:1205.3005)."}, "notes": ["The bands, and so the gap, were made self-consistent with spin–orbit coupling, with no atom moved.", "The crystal has an inversion, which with time reversal keeps every level twofold, so no band's spins are split.", "The remaining notes are on the crystal's structure and ground state.", "The gap in r²SCAN is typically 20 to 30% too narrow, by our tests."], "structure": {"cell": {"a": 5.244, "c": 7.539}, "sites": [["K", "1a", 0, 0, 0], ["Sc", "1b", 0, 0, 0.5], ["S", "2d", "1/3", "2/3", 0.2626], ["O", "2d", "1/3", "2/3", 0.0712], ["O", "6i", 0.1805, 0.8195, 0.3323]], "relaxed_in": "r²SCAN", "starting_structure": "a calculated one from the Materials Cloud three-dimensional crystals database, as copied in the data set Massive Atomic Diversity"}, "values": {"r²SCAN_gap_without_the_coupling_eV": 4.69, "r²SCAN_gap_with_the_coupling_eV": 4.68, "valence_top_at": "A", "conduction_bottom_at": "Γ", "valence_spin_splitting_meV": 0, "valence_spin_splitting_coefficient_α_eV_Å": 0, "conduction_spin_splitting_meV": 0, "conduction_spin_splitting_coefficient_α_eV_Å": 0}, "ground_state": {"method": "r²SCAN", "program": "dft", "energy_above_hull_meV_per_atom": 13, "magnetic_order": "none"}, "notes_on_the_results": {"notes": ["Without the coupling, neither edge is a threefold level that lies clear of the other bands, so no split-off energy is given.", "The remaining notes are on the crystal's structure and ground state.", "The crystal lies 13 meV per atom above another structure of this formula, one from the Materials Project in space group C2/m."]}, "run_times": {"this_property": ["r²SCAN+SOC single point with band energies (12 atoms, 75 k-points, with a search for the band edges over many further k-points): 9 s on 16 vCPUs (AMD EPYC)."]}}